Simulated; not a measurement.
{"formula": "Ba9Mg4N", "space_group": "I4/m", "property": "plasma frequency and Fermi velocity", "method": {"name": "r²SCAN", "program": "The DFT code and BoltzTraP2 26.3.1", "known_error": "In our tests on 28 metals, its plasma frequencies missed the measured ones by 13% in the median and were mostly too high, most of all in the magnets Fe and FeSn, at 1.7 and 2.6 times the measured."}, "notes": ["BoltzTraP2 interpolated the bands from 706 irreducible k-points. The sums over the Fermi surface are at 300 K, without spin–orbit coupling. The plasma frequency is Drude's, unscreened. All electrons are taken to have one mean free path λ, which isn't calculated. Correlations that make electrons heavier are left out.", "These are the figures of the magnetic order that is given, and can change much with that order."], "caution": "The crystal's structure or ground state is in some doubt; see the notes after the results.", "structure": {"cell": {"a": 14.414, "c": 6.143}, "sites": [["Ba", "2a", 0, 0, 0], ["Ba", "8h", 0.1036, 0.3678, 0], ["Ba", "8h", 0.3345, 0.5839, 0], ["Mg", "8h", 0.1255, 0.7609, 0], ["N", "2b", 0, 0, 0.5]], "relaxed_in": "r²SCAN", "starting_structure": "a calculated one, made by putting other elements into a structure from the Materials Project or the Crystallography Open Database and relaxing it with the learned potential PET-OMat"}, "values": {"plasma_frequency_eV": 1.18, "rms_fermi_velocity_1e5_m_per_s": 1.84, "resistivity_times_mean_free_path_1e-16_ohm_m2": 68.7, "lowest_plasma_frequency_eV": 0.89, "highest_plasma_frequency_eV": 1.62, "resistivity_times_mean_free_path_along_best_axis_1e-16_ohm_m2": 38.9, "resistivity_times_mean_free_path_along_worst_axis_1e-16_ohm_m2": 111}, "ground_state": {"method": "r²SCAN", "program": "dft", "energy_above_hull_meV_per_atom": 50, "magnetic_order": "antiferromagnetic", "kind_of_order_is_decided_in_this_method": false}, "notes_on_the_results": {"notes": ["The plasma frequency is 0.89 eV in the ab plane and 1.62 along c, with a root mean square of 1.18. On their own k-mesh, these sums have 0.72 states per eV and atom at the Fermi level.", "The resistivity times λ is 111 × 10⁻¹⁶ Ω m² in the ab plane and 38.9 along c, with a harmonic mean of 68.7.", "The remaining notes are on the crystal's structure and ground state.", "The magnetic order is undecided, since the lowest states are too close to rank with confidence. Only some starts reach its moments, and DFT often gives such a metal moments that the real one lacks, so this one's may not be real.", "In its magnetic order, a distortion strains the crystal by up to 1.5% and shifts atoms by up to 0.09 Å, which is averaged out in the structure that is given."]}, "run_times": {"this_property": ["r²SCAN single point with band energies, 7 runs (14 atoms, 160 k-points, spin-polarised): from 2.3 min (bands at 43 k-points) to 4.3 min (bands at 706 k-points) on 16 vCPUs (AMD EPYC), summing to 24 min.", "BoltzTraP2, band interpolation and Boltzmann transport, 4 runs (14 atoms, 16 bands): from 4 s (43 irreducible k-points) to 7 s (706 irreducible k-points) on 4 vCPUs (AMD EPYC), summing to 19 s.", "Together these used 6.5 vCPU-hours."]}}